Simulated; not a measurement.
{"formula": "Mn3SbO8", "space_group": "P6_3mc", "property": "relaxed structure and formation energy", "method": {"name": "r²SCAN+U (U = 1.7 eV on Mn)", "program": "dft", "known_error": "On oxides and halides with a U in our tests, it missed measured formation enthalpies by 0.03 eV per atom and volumes by 1% on average. Its competing phases and elements may have used any of our builds. Put on one zero, their energies agreed within 0.13 meV per atom in nine of ten, but about one magnetic run in fifty ended in another state."}, "notes": ["A learned potential took the relaxation's first steps, and DFT finished it. No distortion of lower symmetry was looked for, except any that an order of spins or orbitals brings, so the crystal may be unstable against one.", "The values with spin–orbit coupling rest on a further run, with no atom moved and the spins started along c. All the others leave it out.", "The hull is built from a list of measured and predicted phases of these elements, in the same method. Most of those were relaxed by a learned potential and then loosely by DFT, which in a few left the potential's cell as it was.", "The energies of the metals with a U, and of O₂, F₂ and Cl₂, each have a shift that is fitted to measured formation enthalpies.", "The states at the Fermi level are averaged over about 0.1 eV.", "A label such as O1 counts that element's sites, in the structure's order.", "The formation energy is relative to Mn's fitted energy, rhombohedral Sb and O₂'s fitted energy.", "The relaxed crystal is itself among the listed phases, one from the Materials Project.", "r²SCAN+U can choose the wrong magnetic order, or give one to a crystal that really has none."], "caution": "Some of these results are doubtful; see the notes after them.", "structure": {"cell": {"a": 5.798, "c": 9.207}, "sites": [["Mn", "6c", 0.1676, 0.8324, 0], ["Sb", "2b", "1/3", "2/3", 0.277], ["O", "2a", 0, 0, 0.0951], ["O", "2b", "1/3", "2/3", 0.8999], ["O", "6c", 0.1664, 0.8336, 0.3888], ["O", "6c", 0.4814, 0.5186, 0.1269]], "relaxed_in": "r²SCAN+U (U = 1.7 eV on Mn)", "before_relaxation": {"source": "a calculated one from the Alexandria database", "space_group": "P6_3mc", "cell": {"a": 5.919, "c": 9.316}, "sites": [["Mn", "6c", 0.1677, 0.8323, 0], ["Sb", "2b", "1/3", "2/3", 0.2782], ["O", "2a", 0, 0, 0.0946], ["O", "2b", "1/3", "2/3", 0.9001], ["O", "6c", 0.1667, 0.8333, 0.389], ["O", "6c", 0.4808, 0.5192, 0.1284]]}}, "values": {"formation_energy_eV_per_atom": -1.737, "energy_above_hull_meV_per_atom": 95, "band_gap_eV": 0.0, "states_at_fermi_level_per_eV_per_atom": 0.22, "unenhanced_sommerfeld_coefficient_mJ_per_K2_per_mol_of_atoms": 0.53, "density_g_per_cm3": 5.14, "volume_Å3_per_atom": 11.17, "magnetic_order": "ferromagnetic", "kind_of_order_is_decided_in_this_method": true, "net_moment_μB_per_formula_unit": 10.0, "formation_energy_with_spin_orbit_eV_per_atom": -1.734, "band_gap_with_spin_orbit_eV": 0.0, "states_at_fermi_level_with_spin_orbit_per_eV_per_atom": 0.23, "dimensions_of_bonding": 3, "is_polar": true, "nearest_neighbours_Å": {"Mn–O": 1.9, "Sb–O": 1.97}, "neighbours": {"Mn": "6 O (2 at 1.90, 2 at 1.96 and 2 at 1.97 Å) [MnO₆ octahedron, angles 82 to 98°]", "Sb": "6 O (3 at 1.97 and 3 at 2.03 Å) [SbO₆ octahedron, angles 79 to 95°]", "O1": "3 Mn at 1.90 Å", "O2": "3 Mn at 1.90 Å", "O3": "2 Mn at 1.96 Å and 1 Sb at 1.97 Å", "O4": "2 Mn at 1.97 Å and 1 Sb at 2.03 Å"}, "shortest_distances_of_other_pairs_Å": {"Mn–Mn": 2.88, "Mn–Sb": 3.05}, "lowest_mixture_of_other_formulas": [{"formula": "MnO2", "space_group": "P4_2/mnm", "share_of_atoms": 0.5, "formation_energy_eV_per_atom": -1.836, "structure_is_from": "the Materials Project"}, {"formula": "MnSbO4", "space_group": "Cmmm", "share_of_atoms": 0.5, "formation_energy_eV_per_atom": -1.83, "structure_is_by_analogy": true}], "energy_above_that_mixture_meV_per_atom": 95}, "notes_on_the_results": {"notes": ["Through its 6 O, Mn shares edges with 4 Mn and 1 Sb, and corners with 2 Sb. Through its 6 O, Sb shares edges with 3 Mn, and corners with 6 Mn.", "Learned potentials relaxed some other structures of this formula and put them higher, and DFT didn't calculate them. The nearest is in space group C2/m, and is estimated to lie about 75 meV per atom higher.", "Occupations of the d shells' natural orbitals, out of 1 for each spin, with U = 1.7 eV on Mn: Mn, majority 0.99 × 3, 0.69, 0.50 and minority 0.29, 0.24, 0.10, 0.09, 0.08.", "The electrons with a U may settle in several states, and this is the lowest that a search found in this cell.", "Its Fermi level lies about 0.5 eV above a gap of about 1.4 eV, with 2 electrons between them for every 24 atoms.", "The crystal comes out as a metal with its U, which suits insulators: a U favours moments, and an order of charges or orbitals that would open a gap can be missed."]}, "run_times": {"relaxation_and_ground_state": ["The learned potential PET-OMat, first guess at the structure, which DFT may not use (24 atoms): 8 s on 4 vCPUs (AMD EPYC).", "r²SCAN+U single point, 5 runs (24 atoms): from 16 s (32 k-points, spin-polarised, light settings) to 32 s (144 k-points, light settings) on 4 vCPUs (AMD EPYC), summing to 1.8 min.", "r²SCAN+U single point, 11 runs (spin-polarised): from 14 s (24 atoms, 144 k-points, light settings) to 90 s (48 atoms, 243 k-points) on 16 vCPUs (AMD EPYC), summing to 6.4 min.", "r²SCAN+U search for the lowest filling of the orbitals, 2 runs (24 atoms, 18 k-points, spin-polarised, light settings): 22 to 25 s each on 4 vCPUs (AMD EPYC).", "r²SCAN+U relaxation, 2 runs (spin-polarised): 39 s (24 atoms, 196 k-points, 7 steps) and 61 s (48 atoms, 98 k-points, 5 steps) on 16 vCPUs (AMD EPYC).", "r²SCAN+U single point with band energies, 2 runs (24 atoms, 486 k-points, spin-polarised): 31 s (bands at 8 k-points) and 58 s (bands at 90 k-points) on 16 vCPUs (AMD EPYC).", "r²SCAN+U single point with density of states (24 atoms, 100 k-points, 800-point k-mesh for the density of states, spin-polarised): 33 s on 16 vCPUs (AMD EPYC).", "r²SCAN+U+SOC single point with density of states (24 atoms, 100 k-points, 800-point k-mesh for the density of states): 52 s on 16 vCPUs (AMD EPYC).", "Together these used 3.1 vCPU-hours."]}}